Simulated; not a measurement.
{"formula": "Au5In2", "space_group": "C2/c", "property": "relaxed structure and formation energy", "method": {"name": "r²SCAN", "program": "dft", "known_error": "On alloys and other crystals with few anions or none in our tests, it missed measured formation enthalpies by 0.05 eV per atom and volumes by 1.5% on average. Its competing phases and elements may have used any of our builds. Put on one zero, their energies agreed within 0.13 meV per atom in nine of ten, but about one magnetic run in fifty ended in another state."}, "notes": ["The values with spin–orbit coupling rest on a further run, with no atom moved. All the others leave it out.", "The hull is built from a list of measured and predicted phases of these elements, in the same method. Most of those were relaxed by a learned potential and then loosely by DFT, which in a few left the potential's cell as it was.", "In our tests the cohesive energies of 22 transition metals missed by 0.4 eV per atom on average, and a compound carries its elements' errors in proportion.", "The states at the Fermi level are averaged over about 0.1 eV.", "A label such as Au1 counts that element's sites, in the structure's order.", "The formation energy is relative to fcc Au and tetragonal In.", "Our list of phases has no other structure of this formula, so none was compared."], "values": {"formation_energy_eV_per_atom": -0.15, "energy_above_hull_meV_per_atom": 11, "cohesive_energy_eV_per_atom": 3.28, "band_gap_eV": 0.0, "states_at_fermi_level_per_eV_per_atom": 0.27, "unenhanced_sommerfeld_coefficient_mJ_per_K2_per_mol_of_atoms": 0.65, "density_g_per_cm3": 15.35, "volume_Å3_per_atom": 18.77, "magnetic_order": "none", "formation_energy_with_spin_orbit_eV_per_atom": -0.148, "band_gap_with_spin_orbit_eV": 0.0, "states_at_fermi_level_with_spin_orbit_per_eV_per_atom": 0.28, "dimensions_of_bonding": 3, "is_polar": false, "nearest_neighbours_Å": {"Au–In": 2.83}, "neighbours": {"Au1": "4 In (2 at 2.86 and 2 at 3.03 Å) and 8 Au at 2.93 to 3.17 Å [anticuboctahedron]", "Au2": "4 In (1 at 2.88, 1 at 2.89 and 2 at 2.93 Å) and 8 Au at 2.88 to 3.18 Å [anticuboctahedron]", "Au3": "5 In at 2.83 to 3.20 Å and 7 Au at 2.88 to 3.17 Å [anticuboctahedron]", "In": "11 Au at 2.83 to 3.20 Å and 1 In at 3.29 Å [anticuboctahedron]"}, "lowest_mixture_of_other_formulas": [{"formula": "Au10In3", "space_group": "P6_3/m", "share_of_atoms": 0.796, "formation_energy_eV_per_atom": -0.131, "structure_is_from": "the Materials Project"}, {"formula": "AuIn", "space_group": "Cmcm", "share_of_atoms": 0.204, "formation_energy_eV_per_atom": -0.28, "structure_is_from": "our own calculations"}], "energy_above_that_mixture_meV_per_atom": 11}, "structure": {"cell": {"a": 13.581, "b": 5.049, "c": 7.72, "beta": 96.86}, "sites": [["Au", "4e", 0, 0.1741, 0.25], ["Au", "8f", 0.0748, 0.3389, 0.6067], ["Au", "8f", 0.2229, 0.3705, 0.3285], ["In", "8f", 0.1324, 0.1672, 0.961]], "relaxed_in": "r²SCAN", "before_relaxation": {"source": "a calculated one from the Alexandria database", "space_group": "C2/c", "cell": {"a": 13.38, "b": 5.348, "c": 7.535, "beta": 93.74}, "sites": [["Au", "4e", 0, 0.1744, 0.25], ["Au", "8f", 0.0734, 0.3431, 0.6093], ["Au", "8f", 0.2168, 0.3419, 0.3197], ["In", "8f", 0.1361, 0.1538, 0.9601]]}}, "notes_on_the_results": {"notes": ["DFT reaches this structure both by itself and after a learned potential has taken the relaxation's first steps. No distortion of lower symmetry was looked for, except any that an order of spins or orbitals brings, so the crystal may be unstable against one.", "No lower state came from starting with parallel spins."]}, "run_times": {"relaxation_and_ground_state": ["The learned potential PET-MAD, first guess at the structure, which DFT may not use (14 atoms): 12 s on 4 vCPUs (AMD EPYC).", "r²SCAN single point, 2 runs (14 atoms, 36 k-points, spin-polarised): 22 to 24 s each on 4 vCPUs (AMD EPYC).", "r²SCAN single point, 4 runs (14 atoms): from 5 s (162 k-points, light settings) to 17 s (360 k-points) on 16 vCPUs (AMD EPYC), summing to 44 s.", "r²SCAN relaxation, 5 runs (14 atoms): from 11 s (162 k-points, 2 steps) to 46 s (360 k-points, 8 steps) on 16 vCPUs (AMD EPYC), summing to 2.3 min.", "r²SCAN single point with band energies (14 atoms, 192 k-points, bands at 238 k-points): 59 s on 16 vCPUs (Intel Xeon).", "r²SCAN single point with density of states (14 atoms, 80 k-points, 640-point k-mesh for the density of states): 16 s on 16 vCPUs (AMD EPYC).", "r²SCAN+SOC single point with density of states (14 atoms, 80 k-points, 640-point k-mesh for the density of states): 53 s on 16 vCPUs (AMD EPYC).", "Together these used 87 vCPU-minutes."]}}